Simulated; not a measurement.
{"material": "KTaO₃/KNbO₃ on SrTiO₃(001)", "family": "junctions of perovskite oxides", "design": {"substrate": "SrTiO3", "face": "001", "first": "KTaO3", "second": "KNbO3"}, "junction": "KTaO₃/KNbO₃ on SrTiO₃(001)", "structure": "perovskite", "substrate": "SrTiO₃", "face": "(001)", "method": {"program": "dft", "version": "0.2.0 for most permittivities and relaxations of superlattices", "settings": "PAW at 520 eV. Each layer is relaxed in r²SCAN as a strained bulk crystal. Its band edges are those of a dielectric-dependent hybrid, which is PBE0 with its share of exact exchange set once to the inverse of the layer's electronic permittivity in r²SCAN. r²SCAN adds the shifts from a finer k-mesh and from spin–orbit coupling. The potentials at the atoms of an r²SCAN superlattice line up the two layers, whose middles are held while the interfaces relax, and the barriers are the mean of its two interfaces'."}, "check_against_measurements": {"summary": "The barrier for holes was compared with five measured junctions (Schafranek et al., 2011; Treske et al., 2015; Baniecki et al., 2017; Kim et al., 2019; Hoffmann et al., 2026), which are too few for a verdict. Two of the five are photoemission values that their authors think 0.3 and 0.4 eV too small, and two more junctions were left out since laboratories disagree. Its mean error was 0.58 eV in a value, more than the measured values' mean size of 0.34 eV, and 0.43 eV in a change between two junctions, which beats predicting no change (0.73 eV) only through one of the five. Two barriers calculated as 1.1 eV were measured as 0.16 and 0.30 eV, and one calculated as −0.54 eV as 0.15 eV. HSE06, which hadn't been chosen beforehand, did better on the same five, with 0.37 eV in a value and 0.16 eV in a change. The barrier for electrons did worse than predicting no change, with a mean error of 1.2 eV on six junctions, whose values were derived from valence offsets and gaps, or from tunnelling fits that their authors call underestimates (Kim et al., 2017 and 2019; Cho et al., 2021). Alloys and the gaps are unchecked.", "properties": {"barrier for holes": {"bar": "missed, with too few cases, an error in a change of 0.43 eV, against a bar of 0.35 and 0.73 for predicting no change, and an error in a value of 0.58 eV, against a bar of 0.17", "least_change_taken_as_resolved": "0.75 eV"}}, "failed": {"barrier for electrons": "an error in a change of 0.83 eV, against a bar of 0.13 and 0.27 for predicting no change"}}, "warnings": "An alloy is one small ordered cell, the interfaces are undoped, and the atoms don't vibrate. Whether a layer could be grown, or would relax its strain, separate or take another structure, is untested. Each bulk layer keeps a centre of inversion, so a ferroelectric is calculated unpolarised. The superlattice's free planes can polarise. In five junctions with a titanate, barring their moves in the plane changed the r²SCAN line-up by up to 0.05 eV. Relaxed in the DFT code's r²SCAN, eleven alloys' lattice constants lay from 0.1% below to 0.8% above the interpolated ones, so an alloy's strains can be out by that much. Two B cations in equal amounts are in rock-salt order, whose gap may be far from a random alloy's. The layers share an AO plane at one interface and a BO₂ plane at the other, and the barriers are the mean of the two. Those planes leave no charge even where the cations' valences differ, so any electron gas is left out.", "definitions": "The barrier for electrons is the second layer's conduction edge less the first's, and that for holes is the first's valence edge less the second's. Of the four methods, the last is the result, and the only one that the check against measurements speaks of. The substrate only sets the lattice in the plane. Strain is positive under tension, against a lattice that in an alloy is interpolated linearly between calculated ones.", "barriers_from_the_first_layer_into_the_second_eV": {"r²SCAN": {"electrons": -0.644, "holes": -0.034}, "HSE06": {"electrons": -0.714, "holes": -0.032}, "dielectric-dependent hybrid": {"electrons": -0.778, "holes": -0.193}, "that hybrid with spin–orbit coupling": {"electrons": -0.672, "holes": -0.199}}, "calculated_alignment": "straddling (type I)", "layers": [{"material": "KTaO₃", "is_an_ordered_model_of_an_alloy": false, "strains_along_the_cell_vectors_in_the_plane_percent": [-2.11, -2.11], "principal_strains_in_the_plane_percent": [-2.11, -2.11], "strain_along_the_growth_percent": 0.8, "mean_bonds_A": {"Ta–O": 1.972}, "mean_B_O_B_angles_degrees": {"in the plane": 179.8, "across the plane": 180.0}, "electronic_permittivity_r2scan": 4.86, "share_of_exact_exchange": 0.206, "orbitals_of_the_edges_r2scan": {"valence": {"O 2p": 0.999}, "conduction": {"Ta 5d": 1.0}}, "gap_eV": {"r²SCAN": 2.68, "HSE06": 3.64, "dielectric-dependent hybrid": 3.999, "that hybrid with spin–orbit coupling": 3.854}, "structure_before_relaxing_A": {"symbols": ["O", "O", "O", "O", "O", "O", "O", "O", "O", "O", "O", "O", "Ta", "Ta", "Ta", "Ta", "K", "K", "K", "K"], "cell": [[5.524, 0.0, 0.0], [0.0, 5.524, 0.0], [0.0, 0.0, 8.082705]], "positions": [[1.2429, 1.5191, -0.202078], [4.0049, 1.2429, 0.202078], [1.5191, 4.2811, -0.202078], [4.2811, 4.0049, 0.202078], [0.276186, 0.0, 2.020676], [2.485814, 2.762, 2.020676], [1.2429, 1.5191, 4.24343], [4.0049, 1.2429, 3.839274], [1.5191, 4.2811, 4.24343], [4.2811, 4.0049, 3.839274], [-0.276186, 0.0, 6.062029], [3.038186, 2.762, 6.062029], [0.0, 0.0, 0.0], [2.762, 2.762, 0.0], [0.0, 0.0, 4.041352], [2.762, 2.762, 4.041352], [2.762, 0.0, 2.020676], [0.0, 2.762, 2.020676], [2.762, 0.0, 6.062029], [0.0, 2.762, 6.062029]]}, "structure_after_relaxing_A": {"symbols": ["O", "O", "O", "O", "O", "O", "O", "O", "O", "O", "O", "O", "Ta", "Ta", "Ta", "Ta", "K", "K", "K", "K"], "cell": [[5.524, 0.0, 0.0], [0.0, 5.524, 0.0], [0.0, 0.0, 8.043456]], "positions": [[1.378832, 1.383162, 8.042561], [4.140832, 1.378838, 0.000896], [1.383168, 4.145162, 8.042561], [4.145168, 4.140838, 0.000896], [0.00083, 0.000186, 2.010864], [2.76117, 2.762186, 2.010864], [1.378832, 1.383162, 4.022624], [4.140832, 1.378838, 4.020832], [1.383168, 4.145162, 4.022624], [4.145168, 4.140838, 4.020832], [5.52317, -0.000186, 6.032592], [2.76283, 2.761814, 6.032592], [0.0, 0.0, -0.0], [2.762, 2.762, -0.0], [0.0, 0.0, 4.021728], [2.762, 2.762, 4.021728], [2.761977, -3e-06, 2.010864], [2.3e-05, 2.761997, 2.010864], [2.762023, 3e-06, 6.032592], [-2.3e-05, 2.762003, 6.032592]]}}, {"material": "KNbO₃", "is_an_ordered_model_of_an_alloy": false, "strains_along_the_cell_vectors_in_the_plane_percent": [-2.26, -2.26], "principal_strains_in_the_plane_percent": [-2.26, -2.26], "strain_along_the_growth_percent": 0.91, "mean_bonds_A": {"Nb–O": 1.974}, "mean_B_O_B_angles_degrees": {"in the plane": 179.7, "across the plane": 179.9}, "electronic_permittivity_r2scan": 5.63, "share_of_exact_exchange": 0.178, "orbitals_of_the_edges_r2scan": {"valence": {"O 2p": 0.999}, "conduction": {"Nb 4d": 1.0}}, "gap_eV": {"r²SCAN": 2.002, "HSE06": 2.894, "dielectric-dependent hybrid": 3.028, "that hybrid with spin–orbit coupling": 2.983}, "structure_before_relaxing_A": {"symbols": ["O", "O", "O", "O", "O", "O", "O", "O", "O", "O", "O", "O", "Nb", "Nb", "Nb", "Nb", "K", "K", "K", "K"], "cell": [[5.524, 0.0, 0.0], [0.0, 5.524, 0.0], [0.0, 0.0, 8.102603]], "positions": [[1.2429, 1.5191, -0.202594], [4.0049, 1.2429, 0.202594], [1.5191, 4.2811, -0.202594], [4.2811, 4.0049, 0.202594], [0.276161, 0.0, 2.025651], [2.485839, 2.762, 2.025651], [1.2429, 1.5191, 4.253895], [4.0049, 1.2429, 3.848708], [1.5191, 4.2811, 4.253895], [4.2811, 4.0049, 3.848708], [-0.276161, 0.0, 6.076952], [3.038161, 2.762, 6.076952], [0.0, 0.0, 0.0], [2.762, 2.762, 0.0], [0.0, 0.0, 4.051302], [2.762, 2.762, 4.051302], [2.762, 0.0, 2.025651], [0.0, 2.762, 2.025651], [2.762, 0.0, 6.076952], [0.0, 2.762, 6.076952]]}, "structure_after_relaxing_A": {"symbols": ["O", "O", "O", "O", "O", "O", "O", "O", "O", "O", "O", "O", "Nb", "Nb", "Nb", "Nb", "K", "K", "K", "K"], "cell": [[5.524, 0.0, 0.0], [0.0, 5.524, 0.0], [0.0, 0.0, 8.064634]], "positions": [[1.378053, 1.383935, 8.0637], [4.140053, 1.378065, 0.000934], [1.383947, 4.145935, 8.0637], [4.145947, 4.140065, 0.000934], [0.001094, 0.00026, 2.016159], [2.760906, 2.76226, 2.016159], [1.378053, 1.383935, 4.033251], [4.140053, 1.378065, 4.031383], [1.383947, 4.145935, 4.033251], [4.145947, 4.140065, 4.031383], [5.522906, -0.00026, 6.048476], [2.763094, 2.76174, 6.048476], [0.0, -0.0, 0.0], [2.762, 2.762, 0.0], [0.0, -0.0, 4.032317], [2.762, 2.762, 4.032317], [2.762119, 2.6e-05, 2.016159], [-0.000119, 2.762026, 2.016159], [2.761881, -2.6e-05, 6.048476], [0.000119, 2.761974, 6.048476]]}}], "superlattice": {"thicknesses_A": {"KNbO₃": 22.2, "KTaO₃": 26.1}, "atoms_held": [1, 3, 6, 8, 11, 14, 17, 20, 23, 26, 29, 31, 34, 36, 39, 42, 45, 48, 51, 53, 56, 59, 63, 66, 70, 73, 76, 79, 82, 85, 89, 92, 95, 98, 102, 105, 108, 111, 115, 118], "structure_before_relaxing_A": {"symbols": ["O", "O", "O", "O", "O", "O", "O", "O", "O", "O", "O", "O", "O", "O", "O", "O", "O", "O", "O", "O", "O", "O", "O", "O", "O", "O", "O", "O", "O", "O", "O", "O", "O", "Nb", "Nb", "Nb", "Nb", "Nb", "Nb", "Nb", "Nb", "Nb", "Nb", "Nb", "K", "K", "K", "K", "K", "K", "K", "K", "K", "K", "K", "O", "O", "O", "O", "O", "O", "O", "O", "O", "O", "O", "O", "O", "O", "O", "O", "O", "O", "O", "O", "O", "O", "O", "O", "O", "O", "O", "O", "O", "O", "O", "O", "O", "O", "O", "O", "O", "O", "O", "Ta", "Ta", "Ta", "Ta", "Ta", "Ta", "Ta", "Ta", "Ta", "Ta", "Ta", "Ta", "Ta", "K", "K", "K", "K", "K", "K", "K", "K", "K", "K", "K", "K", "K"], "cell": [[5.524, 0.0, 0.0], [0.0, 5.524, 0.0], [0.0, 0.0, 48.318976]], "positions": [[1.378053, 1.383935, 48.318041], [1.378053, 1.383935, 8.0637], [1.378053, 1.383935, 16.128334], [4.140053, 1.378065, 8.065568], [4.140053, 1.378065, 16.130202], [1.383947, 4.145935, 48.318041], [1.383947, 4.145935, 8.0637], [1.383947, 4.145935, 16.128334], [4.145947, 4.140065, 8.065568], [4.145947, 4.140065, 16.130202], [0.001094, 0.00026, 2.016159], [0.001094, 0.00026, 10.080793], [0.001094, 0.00026, 18.145427], [2.760906, 2.76226, 2.016159], [2.760906, 2.76226, 10.080793], [2.760906, 2.76226, 18.145427], [1.378053, 1.383935, 4.033251], [1.378053, 1.383935, 12.097885], [1.378053, 1.383935, 20.162519], [4.140053, 1.378065, 4.031383], [4.140053, 1.378065, 12.096017], [4.140053, 1.378065, 20.160651], [1.383947, 4.145935, 4.033251], [1.383947, 4.145935, 12.097885], [1.383947, 4.145935, 20.162519], [4.145947, 4.140065, 4.031383], [4.145947, 4.140065, 12.096017], [4.145947, 4.140065, 20.160651], [5.522906, 5.52374, 6.048476], [5.522906, 5.52374, 14.11311], [2.763094, 2.76174, 6.048476], [2.763094, 2.76174, 14.11311], [2.763094, 2.76174, 22.177744], [0.0, 0.0, -0.0], [0.0, 0.0, 8.064634], [0.0, 0.0, 16.129268], [2.762, 2.762, 8.064634], [2.762, 2.762, 16.129268], [0.0, 0.0, 4.032317], [0.0, 0.0, 12.096951], [0.0, 0.0, 20.161585], [2.762, 2.762, 4.032317], [2.762, 2.762, 12.096951], [2.762, 2.762, 20.161585], [2.762119, 2.6e-05, 2.016159], [2.762119, 2.6e-05, 10.080793], [2.762119, 2.6e-05, 18.145427], [5.523881, 2.762026, 2.016159], [5.523881, 2.762026, 10.080793], [5.523881, 2.762026, 18.145427], [2.761881, 5.523974, 6.048476], [2.761881, 5.523974, 14.11311], [0.000119, 2.761974, 6.048476], [0.000119, 2.761974, 14.11311], [0.000119, 2.761974, 22.177744], [1.378832, 1.383162, 24.187712], [1.378832, 1.383162, 32.231168], [1.378832, 1.383162, 40.274624], [4.140832, 1.378838, 24.189503], [4.140832, 1.378838, 32.232959], [4.140832, 1.378838, 40.276415], [4.140832, 1.378838, 0.000896], [1.383168, 4.145162, 24.187712], [1.383168, 4.145162, 32.231168], [1.383168, 4.145162, 40.274624], [4.145168, 4.140838, 24.189503], [4.145168, 4.140838, 32.232959], [4.145168, 4.140838, 40.276415], [4.145168, 4.140838, 0.000896], [0.00083, 0.000186, 26.199471], [0.00083, 0.000186, 34.242927], [0.00083, 0.000186, 42.286383], [2.76117, 2.762186, 26.199471], [2.76117, 2.762186, 34.242927], [2.76117, 2.762186, 42.286383], [1.378832, 1.383162, 28.211231], [1.378832, 1.383162, 36.254687], [1.378832, 1.383162, 44.298143], [4.140832, 1.378838, 28.209439], [4.140832, 1.378838, 36.252895], [4.140832, 1.378838, 44.296351], [1.383168, 4.145162, 28.211231], [1.383168, 4.145162, 36.254687], [1.383168, 4.145162, 44.298143], [4.145168, 4.140838, 28.209439], [4.145168, 4.140838, 36.252895], [4.145168, 4.140838, 44.296351], [5.52317, 5.523814, 22.177743], [5.52317, 5.523814, 30.221199], [5.52317, 5.523814, 38.264655], [5.52317, 5.523814, 46.308111], [2.76283, 2.761814, 30.221199], [2.76283, 2.761814, 38.264655], [2.76283, 2.761814, 46.308111], [0.0, 0.0, 24.188607], [0.0, 0.0, 32.232063], [0.0, 0.0, 40.275519], [2.762, 2.762, 24.188607], [2.762, 2.762, 32.232063], [2.762, 2.762, 40.275519], [2.762, 2.762, -0.0], [0.0, 0.0, 28.210335], [0.0, 0.0, 36.253791], [0.0, 0.0, 44.297247], [2.762, 2.762, 28.210335], [2.762, 2.762, 36.253791], [2.762, 2.762, 44.297247], [2.761977, 5.523997, 26.199471], [2.761977, 5.523997, 34.242927], [2.761977, 5.523997, 42.286383], [2.3e-05, 2.761997, 26.199471], [2.3e-05, 2.761997, 34.242927], [2.3e-05, 2.761997, 42.286383], [2.762023, 3e-06, 22.177743], [2.762023, 3e-06, 30.221199], [2.762023, 3e-06, 38.264655], [2.762023, 3e-06, 46.308111], [5.523977, 2.762003, 30.221199], [5.523977, 2.762003, 38.264655], [5.523977, 2.762003, 46.308111]]}, "structure_after_relaxing_A": {"symbols": ["O", "O", "O", "O", "O", "O", "O", "O", "O", "O", "O", "O", "O", "O", "O", "O", "O", "O", "O", "O", "O", "O", "O", "O", "O", "O", "O", "O", "O", "O", "O", "O", "O", "Nb", "Nb", "Nb", "Nb", "Nb", "Nb", "Nb", "Nb", "Nb", "Nb", "Nb", "K", "K", "K", "K", "K", "K", "K", "K", "K", "K", "K", "O", "O", "O", "O", "O", "O", "O", "O", "O", "O", "O", "O", "O", "O", "O", "O", "O", "O", "O", "O", "O", "O", "O", "O", "O", "O", "O", "O", "O", "O", "O", "O", "O", "O", "O", "O", "O", "O", "O", "Ta", "Ta", "Ta", "Ta", "Ta", "Ta", "Ta", "Ta", "Ta", "Ta", "Ta", "Ta", "Ta", "K", "K", "K", "K", "K", "K", "K", "K", "K", "K", "K", "K", "K"], "cell": [[5.524, 0.0, 0.0], [0.0, 5.524, 0.0], [0.0, 0.0, 48.318976]], "positions": [[1.379972, 1.381518, 48.324268], [1.378053, 1.383935, 8.0637], [1.380206, 1.381612, 16.129019], [4.140053, 1.378065, 8.065568], [4.142224, 1.380099, 16.1299], [1.381331, 4.144216, 48.324185], [1.383947, 4.145935, 8.0637], [1.38172, 4.143601, 16.129007], [4.145947, 4.140065, 8.065568], [4.143694, 4.142117, 16.129904], [0.000219, 0.000242, 2.020569], [0.001094, 0.00026, 10.080793], [0.000278, -0.000101, 18.145967], [2.76176, 2.762316, 2.014068], [2.760906, 2.76226, 10.080793], [2.761603, 2.761903, 18.145962], [1.380593, 1.382127, 4.0342], [1.378053, 1.383935, 12.097885], [1.380082, 1.381702, 20.159423], [4.141959, 1.380717, 4.03366], [4.140053, 1.378065, 12.096017], [4.14208, 1.379875, 20.159082], [1.382, 4.143478, 4.034224], [1.383947, 4.145935, 12.097885], [1.381909, 4.143703, 20.159421], [4.143355, 4.142091, 4.033671], [4.145947, 4.140065, 12.096017], [4.143912, 4.141871, 20.159092], [5.523336, 5.523979, 6.048803], [5.522906, 5.52374, 14.11311], [2.762618, 2.761965, 6.047995], [2.763094, 2.76174, 14.11311], [2.762242, 2.761626, 22.176445], [1.1e-05, 9.7e-05, 0.003536], [0.0, 0.0, 8.064634], [-7.7e-05, -0.000148, 16.129437], [2.762, 2.762, 8.064634], [2.762015, 2.761853, 16.129441], [-4.1e-05, 9.3e-05, 4.033219], [0.0, 0.0, 12.096951], [-6e-06, -0.000209, 20.161069], [2.762004, 2.762093, 4.032193], [2.762, 2.762, 12.096951], [2.761983, 2.761793, 20.16107], [2.762035, 0.000201, 2.02237], [2.762119, 2.6e-05, 10.080793], [2.762008, -0.000142, 18.145141], [5.523939, 2.762201, 2.022375], [5.523881, 2.762026, 10.080793], [5.5239, 2.761859, 18.145138], [2.761917, 5.524004, 6.048643], [2.761881, 5.523974, 14.11311], [1.9e-05, 2.762007, 6.048639], [0.000119, 2.761974, 14.11311], [6.7e-05, 2.761696, 22.167382], [1.380417, 1.381379, 24.186355], [1.378832, 1.383162, 32.231168], [1.380934, 1.38112, 40.275253], [4.142419, 1.380179, 24.186576], [4.140832, 1.378838, 32.232959], [4.142924, 1.380893, 40.27599], [4.142797, 1.380266, 0.005545], [1.381615, 4.143377, 24.186335], [1.383168, 4.145162, 32.231168], [1.38116, 4.143099, 40.27524], [4.143616, 4.14218, 24.186601], [4.145168, 4.140838, 32.232959], [4.143143, 4.142885, 40.276001], [4.143925, 4.142976, 0.005465], [0.000272, -7.9e-05, 26.199674], [0.00083, 0.000186, 34.242927], [0.000424, 0.000134, 42.285915], [2.761696, 2.761918, 26.199679], [2.76117, 2.762186, 34.242927], [2.761766, 2.762138, 42.286993], [1.380804, 1.381126, 28.210656], [1.378832, 1.383162, 36.254687], [1.380774, 1.381853, 44.29871], [4.142803, 1.380709, 28.210026], [4.140832, 1.378838, 36.252895], [4.142257, 1.38074, 44.298421], [1.381227, 4.143132, 28.210666], [1.383168, 4.145162, 36.254687], [1.381895, 4.143353, 44.298701], [4.143229, 4.142701, 28.210019], [4.145168, 4.140838, 36.252895], [4.143386, 4.142221, 44.298426], [5.523865, 5.523624, 22.176444], [5.523354, 5.52394, 30.221309], [5.52317, 5.523814, 38.264655], [5.523866, 5.523978, 46.306044], [2.762687, 2.761939, 30.221309], [2.76283, 2.761814, 38.264655], [2.762246, 2.761943, 46.311915], [2.1e-05, -0.000224, 24.188019], [0.0, 0.0, 32.232063], [3.2e-05, 1e-06, 40.27518], [2.762016, 2.761777, 24.188022], [2.762, 2.762, 32.232063], [2.762061, 2.762001, 40.275746], [2.762007, 2.762105, 0.003517], [-5e-06, -7.9e-05, 28.210312], [0.0, 0.0, 36.253791], [8e-05, 3.8e-05, 44.296808], [2.76203, 2.761921, 28.210314], [2.762, 2.762, 36.253791], [2.762067, 2.762038, 44.298364], [2.76205, 5.52388, 26.198782], [2.761977, 5.523997, 34.242927], [2.762142, 5.524073, 42.286718], [-4.1e-05, 2.761884, 26.198782], [2.3e-05, 2.761997, 34.242927], [2.9e-05, 2.762072, 42.286726], [2.762001, -0.000293, 22.167383], [2.761966, -4.5e-05, 30.221173], [2.762023, 3e-06, 38.264655], [2.762037, 1.9e-05, 46.314066], [5.524068, 2.761952, 30.221169], [5.523977, 2.762003, 38.264655], [5.524094, 2.762019, 46.314068]]}}, "run_times": ["r²SCAN relaxation of a strained layer in the DFT code, 4 runs (20 atoms): 18 to 36 s each on 16 vCPUs (AMD EPYC).", "r²SCAN bands and permittivity of a strained layer in the DFT code, 2 runs (20 atoms): 101 to 104 s each on 16 vCPUs (Intel Xeon).", "r²SCAN, HSE06, dielectric-dependent hybrid and spin–orbit levels of a strained layer in the DFT code, 2 runs (20 atoms): 104 to 190 s each on 16 vCPUs (AMD EPYC, Intel Xeon).", "r²SCAN relaxation of the superlattice (120 atoms): 103 s on 16 vCPUs (AMD EPYC)."]}